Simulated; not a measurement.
{"formula": "Ca6CuIn3", "space_group": "P2_1/m", "property": "orbital make-up of the electronic states", "method": {"name": "r²SCAN, with Löwdin's projections of the states", "program": "our DFT code", "known_error": "In our tests on 61 crystals, our DFT code and VASP agreed within 0.05 eV on a centre and 1 point on a share nine times in ten, but another choice of orbitals often changes a share by 10 to 60% of itself, and typically moves a centre by 0.1 eV, or by 0.3 for an early metal's d and 0.7 for a metal's p."}, "notes": ["Our DFT code projects the states on free atoms' orbitals, made orthogonal by Löwdin's method, and our own script averages over energy, so counts and shares are approximate.", "A shell's centre is the mean energy of the middle 80% of its filled states, over all its element's atoms, and its marks are the means around their 10% and 90% points. Its count includes its share of the bonds, so a formally empty shell has one too.", "Energies are from the Fermi level, and states are counted down to −12 eV, or −17 for In 5s and In 5p. A shell may have gaps between its marks, so its centre is a mean and needn't be a level. Weight in a distant band can pull a mark far out, and the centre too.", "Densities of states are of both spins, and are converged to about 5%, except beside narrow peaks and in dips. Those at the Fermi level are averaged over about 0.1 eV, so beside a steep edge they take in its tail.", "The rest of the states lies in shells that aren't named, such as most elements' outer s, or in no orbital, as between the atoms. Most metals' empty p shells aren't projected on, so their neighbours' counts and shares take in part of that weight.", "The empty d shell of Ca is projected on for the shares, and not for the counts.", "The d shell of Ca is wide enough to take in part of the neighbours' states, so its weight at the Fermi level can be too high.", "These states are calculated without spin–orbit coupling, which would split In 5p."], "structure": {"cell": {"a": 9.41, "b": 5.358, "c": 12.385, "beta": 112.03}, "sites": [["Ca", "2e", 0.0219, 0.25, 0.4201], ["Ca", "2e", 0.265, 0.25, 0.0012], ["Ca", "2e", 0.3669, 0.25, 0.3601], ["Ca", "2e", 0.382, 0.25, 0.6516], ["Ca", "2e", 0.6528, 0.25, 0.1687], ["Ca", "2e", 0.8216, 0.25, 0.8428], ["Cu", "2e", 0.5438, 0.25, 0.91], ["In", "2e", 0.0775, 0.25, 0.7233], ["In", "2e", 0.737, 0.25, 0.526], ["In", "2e", 0.9773, 0.25, 0.1338]], "relaxed_in": "r²SCAN", "starting_structure": "a calculated one from the Alexandria database"}, "values": {"filled_shells": {"Cu 3d": {"electrons_per_atom": 9.9, "centre_eV": -2.71, "lower_mark_eV": -2.8, "upper_mark_eV": -2.5}, "In 5s": {"electrons_per_atom": 1.5, "centre_eV": -5.25, "lower_mark_eV": -6.9, "upper_mark_eV": -2.4}, "In 5p": {"electrons_per_atom": 3.2, "centre_eV": -1.42, "lower_mark_eV": -3.9, "upper_mark_eV": -0.4}}, "states_at_the_fermi_level_per_eV_per_atom": 0.39, "mean_states_per_eV_per_atom_in_ranges_from_the_fermi_level": {"−1.5 to 0 eV": 0.61, "−0.3 to 0 eV": 0.5, "0 to 0.3 eV": 0.38, "0 to 1.5 eV": 0.6}, "shares_at_the_fermi_level_percent": {"Ca 3d": 55, "In 5p": 20, "Cu 3d": 2, "In 5s": 1, "the rest": 22}, "states_at_the_fermi_level_per_eV_per_atom_of_its_element": {"Ca 3d": 0.35, "Cu 3d": 0.058, "In 5s": 0.018, "In 5p": 0.26}}, "ground_state": {"method": "r²SCAN", "program": "our DFT code", "energy_above_hull_meV_per_atom": 65, "magnetic_order": "none"}, "notes_on_the_results": {"notes": ["Within 1.5 eV of the Fermi level the density of states, per eV and atom and averaged over about 0.1 eV, is highest (1.00) at the upper end of that range. Within 1.5 eV of the Fermi level it is lowest (0.36) at +0.25 eV."]}, "run_times": {"this_property": ["Our DFT code, r²SCAN single point with density of states, 2 runs (20 atoms, 84 k-points, 576-point k-mesh for the density of states): 82 s to 2.8 min each on 16 vCPUs.", "Of these, the runs added for the analysis of the shells (methods run: r²SCAN) used 44 vCPU-minutes.", "Of these, the runs added for the analysis of the Fermi level (methods run: r²SCAN) used 22 vCPU-minutes.", "A calculation may also rest on runs that weren't added for it."]}}